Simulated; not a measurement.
{"kind": "a ferroelectric domain wall's energy and its barrier to moving", "material": "AgI", "phase": "wurtzite (P6₃mc), whose non-polar parent has flat hexagonal layers. That phase is assumed, and needn't be the stable one, nor switch in practice", "condition": "on its own relaxed lattice", "wall": "180° wall on (21-30), an IDB* with a kink every 2½ cells, whose step moves those kinks", "method": "Plane-wave PAW DFT at 0 K, with no applied field and no zero-point energy, in our DFT code, whose builds are named with the runs below. The main method is r²SCAN+rVV10, on whose forces the structures were relaxed. The periodic cell has 108 sites and two walls, and is 41 Å long. Its first two vectors are the single domain's, and its third was free. The two domains were joined at a plane and relaxed, from 3 starts. The learned potential PET-MAD then relaxed 15 shaken or shifted copies of one wall, and DFT tried 1 of the other forms that it found. In these soft halides the lower structures that such a search finds are mostly no single flat wall, as further rows reverse or cations leave their columns, though some are another form of one. So the wall was kept as the plain join relaxed, in every method. The step is a climbing elastic band of 9 images, on which one wall moves by 1.51 Å to its next like place, everywhere at once. PET-MAD relaxed 4 starting paths, and DFT 1 of them, with steps that the potential proposed. All that was done again in r²SCAN and PBEsol, each from its own relaxed crystal. The values in LDA and HSE06 are single points on the main method's structures, stretched to each one's own lattice, which tend to agree better than separate relaxations would. Our DFT code's energies are on a 3×2×1 k-mesh through Γ, where the relaxations had it shifted, at a cutoff of 420 eV (330 in HSE06). Its search for lower electronic states was on for each of those points, which were closed shells, without spin. A real wall moves far more easily, by small nuclei and with the help of heat.", "numerical_checks": "In a few early wurtzites and PbTiO₃, VASP's wall energies and barriers on the same structures lay within 3% of these. In 19 walls a search three times as wide changed no energy by over 0.1%, and lowered no barrier by over 3.4 mJ/m² (7%). In short cells of 17 wurtzites and PbTiO₃ the RPA's wall energies lay 3 to 14% over r²SCAN's, and its barriers within 9%. In AgI, CuI and CuBr its energies were 25 to 290% higher, and its barriers up to 41%. In nine fluorites its energies lay within 3%, but for the Pbca wall's, which were about 10 mJ/m² (35 to 71%) lower, and its barriers were up to 54% higher. In longer cells GaN's values moved by under 1%, and the energy and barrier of PbTiO₃'s 90° wall by 1.5 and 11%.", "series": ["Domain walls in AgI, on its own relaxed lattice, changing the wall", "The 180° wall on (21-30), an IDB* with a kink every 2½ cells, whose step moves those kinks, in bulk AgI that is strained across its polar axis, changing the biaxial strain", "The 180° wall on (21-30), an IDB* with a kink every 2½ cells, whose step moves those kinks, in crystals of the wurtzite family on their own lattices, changing the crystal"], "lab_check": "No measured barrier or binding energy was found, nor any directly measured wall energy, so those are unchecked. The main method met five of six marks on walls' structure and gap, which were set beforehand. At GaN's (10-10) wall one domain's Ga layers lie 7.5 pm along c from the other's N layers, against a measured 8 ± 1 (7% less), and the wall expands by 4.7 pm, against 0 ± 4, which is the miss (1.7% of the planes' spacing; Labat et al., doi:10.1021/acsnano.5b03857). That plane is lower than (11-20), as is seen. The gap there is unchanged within 0.4%, where luminescence suggests a fall of 0.55% (arXiv:1607.04036). That met its mark only barely, so small changes of a gap shouldn't be trusted. In GaN with 31% Sc, the steps between facing columns are 2% larger for the metals, and 15% smaller for N, than those imaged in a film that its authors modelled at that share (arXiv:2312.08645).", "doubts": ["Some of these results are doubtful; see the notes after them."], "wall_energy_mJ_per_m2": {"r²SCAN+rVV10": 12.9, "r²SCAN": 26.2, "PBEsol": 27.8, "LDA": 22.1, "HSE06": 64.8}, "lower_structures_that_aren't_counted": "The search, or a dip in a band, lowered the cell by 23 mJ/m² in r²SCAN+rVV10, 4 mJ/m² in r²SCAN and 15 mJ/m² in PBEsol, so the plain join is only metastable there.", "barrier_to_one_step_mJ_per_m2": {"r²SCAN+rVV10": 24.5, "r²SCAN": 21.5, "PBEsol": 29.1, "LDA": 37.2, "HSE06": 16.4}, "agreement": "The methods agree on the sign of the wall's energy, and span 80% of the largest value. The methods agree on the sign of the barrier, and span 56% of the largest value.", "frame": "The wall lies in the xy plane, with the domain A above it and B below, and a step moves it upwards, so that B grows. From the non-polar parent, A's cations are shifted against its anions towards +x, and B's towards −x, and at a 90° wall both towards +z as well. A row is a line of atoms along x.", "in_r²SCAN+rVV10": {"single_domain": {"lattice_Å": {"a": 4.603, "c": 7.538}, "change_of_polarisation_as_the_wall_passes_by_Berry_phases_µC_per_cm2": 43.6}, "expansion_across_the_wall_pm": -14, "offset_of_A's_cation_lattice_from_B's_along_x_and_y_pm": [228, -4], "rows_across_the_wall": {"columns": "element, height above the wall (Å), shift along x (Å) from the middle of its three anions in the basal plane and the two along c", "rows": ["Ag -8.5 -0.948", "Ag -8.0 -0.945", "Ag -7.0 -0.949", "Ag -6.5 -0.953", "Ag -5.5 -0.956", "Ag -5.0 -0.955", "Ag -4.0 -0.925", "Ag -3.5 -0.919", "Ag -2.5 -0.902", "Ag -2.0 -1.087", "Ag -1.0 -1.059", "Ag -0.5 -1.065", "Ag 0.5 1.064", "Ag 1.0 1.059", "Ag 2.0 1.087", "Ag 2.5 0.902", "Ag 3.5 0.920", "Ag 4.0 0.924", "Ag 5.0 0.955", "Ag 5.5 0.957", "Ag 6.5 0.954", "Ag 7.0 0.949", "Ag 8.0 0.946", "Ag 8.5 0.947"]}, "bonds_and_charges": {"about": "An ion's neighbours are the counter-ions within 1.27 times the mean of its three shortest bonds.", "in_a_domain": {"Ag": {"ions_by_number_of_neighbours": {"4": 2}, "shortest_mean_longest_bond_Å": [2.82, 2.822, 2.824], "least_and_most_Bader_charge": [0.33, 0.33]}, "I": {"least_and_most_Bader_charge": [-0.34, -0.33]}}, "within_2.9_Å_of_the_wall": {"Ag": {"ions_by_number_of_neighbours": {"4": 8}, "shortest_mean_longest_bond_Å": [2.805, 2.839, 2.917], "least_and_most_Bader_charge": [0.33, 0.34]}, "I": {"least_and_most_Bader_charge": [-0.34, -0.33]}}, "the_same_at_the_top_of_the_step": {"Ag": {"ions_by_number_of_neighbours": {"3": 1, "4": 7}, "shortest_mean_longest_bond_Å": [2.751, 2.832, 2.942], "least_and_most_Bader_charge": [0.33, 0.34]}, "I": {"least_and_most_Bader_charge": [-0.38, -0.31]}}}, "step": {"wall's_area_in_the_cell_Å2": 91.8, "images'_energies_meV": [0, 20, 85, 141, 63, -45, 29, 139, 97, 38, 0], "share_of_the_step's_dipole_by_formal_charges": [0.0, 0.01, 0.06, 0.18, 0.4, 0.5, 0.58, 0.85, 0.95, 0.98, 1.0], "furthest_move": "Ag, by 2.33 Å", "order": "The cell's 2 moving rows go one after another."}}, "in_r²SCAN": {"lattice_Å": {"a": 4.651, "c": 7.596}, "change_of_polarisation_as_the_wall_passes_by_Berry_phases_µC_per_cm2": 42.5}, "in_PBEsol": {"lattice_Å": {"a": 4.561, "c": 7.453}, "change_of_polarisation_as_the_wall_passes_by_Berry_phases_µC_per_cm2": 44.3}, "band_edges": {"about": "On the k-mesh, with the potentials lined up in the middles of the domains.", "r²SCAN+rVV10": {"gap_of_a_single_domain_eV": 1.79, "gap_of_the_cell_with_walls_eV": 1.755, "shifts_of_its_valence_and_conduction_edges_eV": [-0.02, -0.05]}, "HSE06": {"gap_of_a_single_domain_eV": 2.531, "gap_of_the_cell_with_walls_eV": 2.474, "shifts_of_its_valence_and_conduction_edges_eV": [-0.01, -0.07]}}, "structure_in_r²SCAN+rVV10": {"about": "The atoms within 5.5 Å of the plane where the domains were joined, in Å.", "cell": [[7.538, 0.0, 0.0], [0.0, 12.179, 0.0], [0.0, 4.264, 40.395]], "atoms": ["Ag -1.090 7.886 -5.476", "I 3.630 7.838 -5.454", "Ag 2.676 10.443 -4.931", "I -0.143 10.481 -4.916", "Ag -1.060 3.557 -3.958", "I 3.652 3.460 -3.980", "Ag 2.717 6.056 -3.459", "I -0.112 6.151 -3.467", "Ag -1.056 11.320 -2.372", "I 3.644 11.299 -2.423", "Ag 2.613 1.717 -2.001", "I -0.193 1.784 -1.936", "Ag -1.133 6.955 -0.953", "I 3.587 6.933 -0.924", "Ag 2.629 9.557 -0.431", "I -0.182 9.560 -0.369", "Ag 1.242 2.618 0.432", "I 4.054 2.617 0.370", "Ag 5.006 5.226 0.936", "I 0.286 5.245 0.908", "Ag 1.259 10.459 2.001", "I 4.065 10.389 1.936", "Ag 4.928 0.854 2.369", "I 0.228 0.877 2.424", "Ag 1.157 6.125 3.440", "I 3.986 6.031 3.451", "Ag 4.932 8.622 3.964", "I 0.221 8.717 3.981", "Ag 1.197 1.729 4.934", "I 4.016 1.692 4.914", "Ag 4.964 4.290 5.453", "I 0.244 4.339 5.435"]}, "notes_on_the_results": {"doubts": ["The values are those of the plain join, though the search found a lower structure in at least one functional.", "In r²SCAN+rVV10: The band passes a form that lies at least 45 meV below both its ends (24% of its height), which the values leave out.", "In r²SCAN: The band passes a form that lies at least 19 meV below both its ends (13% of its height), which the values leave out.", "In PBEsol: The band passes a form that lies at least 29 meV below both its ends (15% of its height), which the values leave out.", "A barrier is its band's top over that join, and the images can step over a well. "]}, "run_times": ["r²SCAN+rVV10 relaxation of the unit cell in our DFT code, with starts or steps proposed by the learned potential PET-MAD, and its Berry phases (4 atoms): 77 s on 8 vCPUs (Intel Xeon).", "r²SCAN+rVV10 relaxations and elastic bands of a clean wall in our DFT code, with starts or steps proposed by the learned potential PET-MAD, 2 runs (108 atoms): 1,899 to 5,825 s each on 16 vCPUs (AMD EPYC).", "r²SCAN+rVV10 single points in our DFT code, with a search for lower electronic states (108 atoms): 1,419 s on 16 vCPUs (Intel Xeon).", "LDA relaxation of the unit cell in our DFT code, with starts or steps proposed by the learned potential PET-MAD, and its Berry phases (4 atoms): 58 s on 8 vCPUs (Intel Xeon).", "LDA single points in our DFT code, with a search for lower electronic states (108 atoms): 122 s on 16 vCPUs (AMD EPYC).", "HSE06 relaxation of the unit cell in our DFT code, with starts or steps proposed by the learned potential PET-MAD (4 atoms): 90 s on 8 vCPUs (Intel Xeon).", "HSE06 single points in our DFT code, with a search for lower electronic states (108 atoms): 89 s on one H100.", "r²SCAN relaxation of the unit cell in our DFT code, with starts or steps proposed by the learned potential PET-MAD, and its Berry phases (4 atoms): 77 s on 8 vCPUs (Intel Xeon).", "r²SCAN relaxations and elastic bands of a clean wall in our DFT code, with starts or steps proposed by the learned potential PET-MAD, 2 runs (108 atoms): 1,323 to 1,663 s each on 16 vCPUs (AMD EPYC).", "r²SCAN single points in our DFT code, with a search for lower electronic states (108 atoms): 963 s on 16 vCPUs (AMD EPYC).", "PBEsol relaxation of the unit cell in our DFT code, with starts or steps proposed by the learned potential PET-MAD, and its Berry phases (4 atoms): 32 s on 8 vCPUs (AMD EPYC).", "PBEsol relaxations and elastic bands of a clean wall in our DFT code, with starts or steps proposed by the learned potential PET-MAD, 2 runs (108 atoms): 3,010 to 7,952 s each on 16 vCPUs (AMD EPYC).", "PBEsol single points in our DFT code, with a search for lower electronic states (108 atoms): 241 s on 16 vCPUs (Intel Xeon 6975P-C)."]}